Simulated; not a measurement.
{"formula": "Cs2Cu3InF12", "space_group": "C2/m", "property": "magnetic ground state among collinear orders", "method": {"name": "r²SCAN", "program": "dft", "known_error": "On oxides and halides that come out as metals without a U in our tests, it told rightly whether a magnet has a net moment or is an antiferromagnet in 25 of 44, and gave moments to 32 of 38 that have no magnetic order. Its competing phases and elements may have used any of our builds. Put on one zero, their energies agreed within 0.13 meV per atom in nine of ten, but about one magnetic run in fifty ended in another state."}, "notes": ["The moments are spins alone, and a site's is that within a sphere whose radius is about 0.4 of its atom's shortest bond.", "A label such as Cu2 counts that element's sites, in the structure's order.", "Without a U, r²SCAN can turn an insulating oxide or halide with moments into a metal.", "r²SCAN can give a metal moments that are too large, or that the real one lacks, and can choose the wrong order."], "caution": "Some of these results are doubtful; see the notes after them.", "values": {"magnetic_order": "antiferromagnetic", "kind_of_order_is_decided_in_this_method": true, "net_moment_μB_per_formula_unit": 0.0, "site_moments_μB": {"Cu2": [1.01, -1.01], "Cu1": [0.71, -0.71], "F2": [0.11, -0.11], "F3": [0.03, -0.03], "F4": [0.06, -0.06]}, "list_of_orders": [{"order": "the ground state's order (spins opposed in 2/3 of the Cu–Cu pairs at 3.63 Å, 2/3 at 6.29 Å and 1/3 at 6.56 Å)", "energy_meV_per_magnetic_atom": -3.8}, {"order": "spins opposed in 2/3 of the Cu–Cu pairs at 3.63 Å, 1/3 at 6.29 Å and 2/3 at 6.56 Å", "energy_meV_per_magnetic_atom": -1.9}, {"order": "spins opposed in 2/3 of the Cu–Cu pairs at 3.63 Å, 1/3 at 6.29 Å and 1/3 at 6.56 Å", "energy_meV_per_magnetic_atom": -0.9}, {"order": "spins opposed in 2/3 of the Cu–Cu pairs at 3.63 Å, 2/3 at 6.29 Å and 2/3 at 6.56 Å", "energy_meV_per_magnetic_atom": -0.5}, {"order": "parallel spins", "energy_meV_per_magnetic_atom": 0}]}, "structure": {"cell": {"a": 12.376, "b": 7.368, "c": 7.582, "beta": 124.62}, "sites": [["Cs", "4i", 0.3902, 0, 0.6593], ["Cu", "2a", 0, 0, 0], ["Cu", "4e", 0.25, 0.25, 0], ["In", "2c", 0, 0, 0.5], ["F", "4i", 0.0939, 0, 0.3501], ["F", "4i", 0.3095, 0, 0.0299], ["F", "8j", 0.119, 0.1881, 0.0458], ["F", "8j", 0.1251, 0.2144, 0.6907]], "relaxed_in": "r²SCAN", "starting_structure": "a calculated one from the Alexandria database"}, "ground_state": {"method": "r²SCAN", "program": "dft", "energy_above_hull_meV_per_atom": 0}, "notes_on_the_results": {"notes": ["By their coarse meshes of k-points, the list's energies can be several meV off.", "The crystal's relaxation began in space group R-3m with 18 atoms in the primitive cell, and didn't keep that symmetry.", "Spins are opposed in all of the Cu1–Cu2 pairs at 3.60 Å and in none of the Cu2–Cu2 pairs at 3.68 Å. The pairs that F bridges at over 140° are Cu–F–Cu at 3.60 Å (143°), all opposed; and Cu–F–Cu at 3.68 Å (142°), all parallel.", "This is the lowest state found from eight collinear starts. The list's distances and energies, per Cu, are from rougher runs with fewer k-points, on the structure relaxed from parallel spins. With the two compared states relaxed and with the full k-points, this state lies 42 meV per Cu below parallel spins. The list leaves out further states, from +4.2 up.", "This order ends lower than in the list, after a relaxation that strains the crystal by up to 2.4% and shifts atoms by up to 0.19 Å."]}}